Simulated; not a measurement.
{"formula": "SrYIO6", "space_group": "P-31c", "property": "band gap", "method": {"name": "HSE06, without phonons or spin–orbit coupling, but for the values that name the coupling", "program": "dft", "known_error": "In our tests on crystals other than halides to which it gave 4 to 6 eV, HSE06 missed 14 measured band gaps by 0.4 eV on average, nearly always too narrow, and 28 edges of absorption by as much, either way."}, "notes": ["The change that spin–orbit coupling makes to the gap is from HSE06 made self-consistent with it."], "values": {"band_gap_eV": 4.59, "gap_type": "indirect", "valence_top_at": "M", "conduction_bottom_at": "Γ", "least_direct_gap_eV": 4.7, "least_direct_gap_at": "Γ", "band_gap_with_spin_orbit_eV": 4.6, "least_direct_gap_with_spin_orbit_eV": 4.7}, "structure": {"cell": {"a": 5.61, "c": 10.104}, "sites": [["Sr", "2b", 0, 0, 0], ["Y", "2c", "1/3", "2/3", 0.25], ["I", "2d", "2/3", "1/3", 0.25], ["O", "12i", 0.0503, 0.3965, 0.6443]], "relaxed_in": "r²SCAN", "starting_structure": "a calculated one from the Alexandria database"}, "ground_state": {"method": "r²SCAN", "program": "dft", "energy_above_hull_meV_per_atom": 21, "band_gap_eV": 3.41, "band_gap_with_spin_orbit_eV": 3.42, "magnetic_order": "none"}, "run_times": {"this_property": ["HSE06 single point (18 atoms, 32 k-points): 18 s on 16 vCPUs (Intel Xeon).", "HSE06 single point with band energies (18 atoms, 18 k-points, bands at 1 k-point): 17 s on 16 vCPUs (Intel Xeon).", "HSE06+SOC single point with band energies (18 atoms, 18 k-points, bands at 1 k-point): 2.5 min on 16 vCPUs (Intel Xeon).", "Together these used 49 vCPU-minutes."]}}